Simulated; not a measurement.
{"material": "amorphous Ge₄₁Se₅₉", "family": "selector and phase-change alloys", "design": {"base": "Se", "second": "Ge", "second_percent": 41, "third": null, "third_percent": 0, "fourth": null, "fourth_percent": 0}, "nominal_atomic_percent": {"Ge": 41.0, "Se": 59.0}, "method": "One cell of this glass, which learned potentials quenched from the melt and DFT then relaxed. One cell's values scatter about the glass's. The melts were cooled under a load, which was chosen to bring six trial glasses near their measured densities. So fast a quench leaves more disorder than a real glass has, and the composition may really crystallise or unmix. VASP then calculated the cells in r²SCAN+rVV10 at one k-point, without spin. A cell counts as relaxed if no force is over 0.15 eV/Å. A learned potential proposes how the ions follow a strain or a field, and directions in which it slides are pinned. That can leave one cell's modulus a fifth too high. The moduli are Voigt's averages, an upper bound. Neighbours are counted within 0.4 Å of the sum of their covalent radii but not across four-membered rings, and their means are over the atoms. The mean bond length averages each kind of bond's median. The formation energy is from the elements' crystals and molecules, whose runs had their own cutoff and k-meshes, with no correction. The electrons' responses are plain r²SCAN's. The spectrum is of independent electrons on a finer mesh, with the empty bands raised by HSE06's shift. Tauc's line is fitted where α is 100,000 to 400,000 per cm. The index is at 1550 nm, from that spectrum alone. The index leaves out the defects' absorption, below the Tauc gap or under 0.25 eV in r²SCAN. A nearly gapless cell's index can be a fifth from the others'.", "check_against_measurements": {"summary": "Against measurements on chalcogenide films and glasses, this method's mean error, and its root-mean-square error in a change, were: density 3% low and 4% (32 cases, and 1 with no value); Young's modulus 14% low and 20% (32 cases); index 7% high and 11% (18 cases); dielectric constant κ 4% high and 24% (8 cases, and 2 with no value); Tauc gap 22% low and 29% (27 cases). Over amorphous materials of all sorts, they were 1% high and 2% for 50 bond lengths, and 1% high and 13% for 53 coordination numbers. Between like materials the Tauc gap did no better than predicting no change. There were too few cases to judge dielectric constant κ. No formation energy or thermal conductivity was compared.", "properties": {"density": {"bar": "met", "least_change_taken_as_resolved": "10%"}, "Young's modulus": {"bar": "missed, with an error in a change of 20%, against a bar of 13% and 44% for predicting no change", "least_change_taken_as_resolved": "22%"}, "refractive index": {"bar": "missed, with an error in a change of 11%, against a bar of 3.5% and 22% for predicting no change", "least_change_taken_as_resolved": "13%"}, "mean bond length": {"bar": "missed, with an error in a change of 2.7% among films, against a bar of 2% and 22% for predicting no change", "least_change_taken_as_resolved": "4%"}, "mean coordination number": {"bar": "missed, with an error in a change of 13% (15% among films), against a bar of 10% and 69% for predicting no change", "least_change_taken_as_resolved": "17%"}}, "failed": {"Tauc gap, between like materials": "an error in a change of 29%, against a bar of 9% and 24% for predicting no change"}}, "atoms_in_the_cell": {"Ge": 41, "Se": 59}, "density_g_per_cm3": 4.5, "youngs_modulus_gpa": 22.442, "mean_coordination": 2.78, "mean_bond_length_angstrom": 2.425, "formation_energy_ev_per_atom": -0.172, "static_dielectric_constant": 13.344, "refractive_index": 2.821, "tauc_gap_ev": 1.389, "bulk_modulus_gpa": 17.984, "shear_modulus_gpa": 8.685, "electronic_dielectric_constant": 7.631, "hse06_gap_between_levels_at_gamma_ev": 1.592, "failures": [], "structure_from_the_learned_potential": {"cubic_cell_side_angstrom": 14.053, "positions_angstrom": {"Ge": [[5.39, 11.85, 3.507], [7.346, 10.341, 6.268], [0.348, 0.569, 7.44], [4.612, 3.337, 6.628], [13.4, 7.899, 10.019], [6.472, 11.91, 9.698], [8.002, 6.68, 6.514], [5.026, 6.365, 7.912], [11.572, 12.65, 11.355], [4.054, 8.324, 2.173], [3.357, 2.752, 0.682], [10.907, 8.005, 2.398], [5.183, 11.359, 13.908], [0.618, 10.247, 12.187], [7.006, 8.669, 9.703], [13.698, 4.449, 12.01], [1.238, 4.791, 8.709], [7.147, 7.945, 13.244], [13.994, 8.219, 4.9], [2.81, 8.922, 11.737], [5.837, 0.925, 13.305], [11.332, 6.016, 5.06], [13.092, 10.308, 1.864], [4.007, 8.985, 5.605], [4.058, 6.188, 13.738], [2.125, 10.458, 2.757], [6.566, 0.381, 6.397], [11.795, 4.796, 10.224], [1.845, 1.972, 5.154], [11.617, 11.628, 6.082], [13.592, 11.231, 8.857], [9.869, 2.876, 4.566], [9.791, 6.337, 12.659], [10.244, 0.88, 8.576], [0.146, 1.716, 2.017], [6.829, 1.381, 3.029], [13.383, 1.722, 9.417], [7.302, 0.977, 10.067], [11.853, 0.852, 0.415], [11.914, 4.446, 1.175], [8.595, 13.476, 5.05]], "Se": [[6.498, 9.559, 0.832], [11.296, 11.034, 8.545], [4.996, 6.025, 1.818], [5.422, 7.06, 11.955], [5.19, 14.034, 9.825], [2.585, 7.475, 4.513], [8.684, 14.049, 2.684], [10.706, 14.05, 6.039], [12.538, 9.173, 11.808], [8.964, 11.105, 4.743], [6.243, 8.781, 4.79], [0.975, 6.309, 10.848], [10.38, 4.943, 3.004], [3.407, 4.21, 12.737], [3.768, 12.246, 1.613], [4.03, 11.102, 11.915], [3.335, 11.224, 4.962], [8.216, 6.199, 0.384], [12.002, 6.372, 13.699], [8.626, 9.341, 7.975], [0.093, 1.041, 13.807], [5.672, 5.554, 5.791], [0.207, 12.316, 6.83], [0.298, 12.339, 10.837], [8.737, 13.121, 9.968], [7.176, 6.198, 8.959], [0.734, 9.202, 8.594], [5.909, 11.996, 7.167], [9.831, 4.743, 6.438], [0.092, 4.124, 1.964], [4.198, 8.609, 8.008], [8.238, 2.369, 8.411], [8.904, 8.532, 11.708], [2.698, 0.9, 7.126], [2.479, 7.953, 0.082], [7.373, 3.074, 4.544], [13.573, 7.984, 2.365], [0.032, 11.551, 3.587], [3.523, 0.841, 13.089], [9.522, 4.656, 11.021], [11.885, 1.053, 11.117], [11.63, 6.852, 8.937], [2.045, 0.8, 3.087], [3.807, 4.571, 8.897], [13.605, 5.759, 5.375], [7.287, 2.279, 12.02], [10.723, 8.264, 4.949], [6.091, 2.542, 1.091], [1.174, 2.861, 10.39], [6.957, 12.911, 13.592], [5.1, 0.242, 4.263], [0.438, 11.355, 0.24], [11.995, 3.296, 8.303], [13.583, 1.906, 5.657], [10.691, 2.882, 13.968], [10.798, 10.394, 1.668], [10.664, 13.104, 13.646], [12.145, 0.835, 2.774], [2.875, 4.044, 5.03]]}}, "structure_relaxed_by_dft": {"cubic_cell_side_angstrom": 14.125, "positions_angstrom": {"Ge": [[5.366, 11.928, 3.514], [7.336, 10.388, 6.303], [0.357, 0.522, 7.483], [4.629, 3.495, 6.771], [13.381, 7.826, 10.124], [6.552, 12.029, 9.535], [7.938, 6.673, 6.673], [5.042, 6.534, 7.986], [11.835, 12.596, 11.478], [4.146, 8.376, 2.112], [3.361, 2.775, 0.66], [11.084, 7.915, 2.216], [5.118, 11.437, 14.023], [0.699, 10.128, 12.167], [6.643, 9.416, 9.951], [13.6, 4.405, 12.181], [1.132, 4.852, 8.812], [7.293, 8.35, 13.221], [14.036, 8.353, 4.929], [2.948, 8.83, 11.777], [5.856, 0.902, 13.391], [11.295, 6.092, 5.007], [13.228, 10.295, 1.765], [3.946, 9.065, 5.599], [4.326, 6.202, 13.815], [2.151, 10.463, 2.758], [6.652, 0.484, 6.377], [11.711, 4.683, 10.399], [1.907, 1.942, 5.198], [11.679, 11.701, 6.136], [13.663, 11.182, 8.872], [9.918, 2.93, 4.6], [10.232, 6.856, 12.399], [10.33, 0.812, 8.637], [0.116, 1.528, 2.136], [6.839, 1.39, 3.041], [13.528, 1.667, 9.49], [7.376, 0.931, 10.146], [11.883, 0.748, 0.482], [12.051, 4.325, 1.235], [8.627, 13.541, 5.078]], "Se": [[6.304, 9.618, 0.925], [11.341, 11.161, 8.63], [5.094, 6.075, 1.89], [5.673, 7.082, 12.038], [5.243, 14.064, 9.935], [2.464, 7.567, 4.57], [8.675, 14.085, 2.696], [10.739, 0.004, 6.125], [12.611, 9.195, 11.894], [8.975, 11.172, 4.782], [6.2, 8.884, 4.765], [0.862, 6.26, 11.036], [10.404, 4.95, 2.937], [3.73, 4.192, 12.802], [3.711, 12.354, 1.622], [4.084, 11.058, 11.978], [3.303, 11.316, 4.954], [8.684, 6.892, 0.272], [12.362, 6.149, 13.829], [8.44, 9.505, 8.159], [0.07, 0.885, 13.986], [5.585, 5.708, 5.812], [0.165, 12.321, 6.843], [0.504, 12.242, 10.78], [8.746, 13.085, 10.027], [7.132, 6.17, 9.011], [0.606, 9.075, 8.593], [5.931, 12.158, 7.092], [9.848, 4.784, 6.437], [0.076, 3.919, 2.21], [4.137, 8.782, 7.981], [8.32, 2.289, 8.455], [8.42, 9.728, 11.695], [2.72, 0.78, 7.135], [2.624, 7.902, 0.018], [7.396, 3.068, 4.589], [13.774, 8.027, 2.379], [0.048, 11.603, 3.484], [3.547, 0.844, 13.123], [9.529, 4.71, 11.308], [12.116, 0.902, 11.226], [11.649, 6.715, 9.041], [2.074, 0.712, 3.156], [3.722, 4.799, 8.981], [13.566, 5.876, 5.395], [7.382, 2.208, 12.116], [10.642, 8.308, 4.746], [6.09, 2.549, 1.101], [1.287, 2.811, 10.312], [6.93, 12.939, 13.715], [5.123, 0.263, 4.289], [0.54, 11.284, 0.139], [11.967, 3.166, 8.446], [13.718, 1.967, 5.74], [10.817, 2.797, 14.045], [10.931, 10.279, 1.449], [10.706, 13.118, 13.667], [12.149, 0.682, 2.853], [2.949, 4.006, 5.032]]}}, "run_times": ["melt and quench on a learned NEP in LAMMPS, and an anneal on PET-MAD-S 1.6, 6 runs (100 atoms): 1,104 to 1,152 s each on 4 vCPUs (AMD EPYC).", "r²SCAN+rVV10 relaxation in VASP, 6 runs (100 atoms): 402 to 2,076 s each on 16 vCPUs (AMD EPYC, Intel Xeon).", "r²SCAN response to a field in VASP, 4 runs (100 atoms): 1,313 to 1,705 s each on 16 vCPUs (AMD EPYC).", "r²SCAN+rVV10 force constants in VASP, 4 runs (100 atoms): 468 to 787 s each on 16 vCPUs (AMD EPYC).", "r²SCAN+rVV10 elastic constants in VASP, 6 runs (100 atoms): 638 to 1,880 s each on 16 vCPUs (AMD EPYC, Intel Xeon).", "HSE06 levels in VASP, 4 runs (100 atoms): 142 to 211 s each on 16 vCPUs (AMD EPYC).", "r²SCAN optical spectrum in VASP, 4 runs (100 atoms): 346 to 645 s each on 16 vCPUs (AMD EPYC, Intel Xeon)."]}